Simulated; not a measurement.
{"formula": "PtSn6Sb", "space_group": "C2/m", "property": "relaxed structure and formation energy", "method": {"name": "r²SCAN", "program": "dft", "known_error": "On alloys and other crystals with few anions or none in our tests, it missed measured formation enthalpies by 0.05 eV per atom and volumes by 1.5% on average. Its competing phases and elements may have used any of our builds. Put on one zero, their energies agreed within 0.13 meV per atom in nine of ten, but about one magnetic run in fifty ended in another state."}, "notes": ["A learned potential took the relaxation's first steps, and DFT finished it. No distortion of lower symmetry was looked for, except any that an order of spins or orbitals brings, so the crystal may be unstable against one.", "The values with spin–orbit coupling rest on a further run, with no atom moved. All the others leave it out.", "The hull is built from a list of measured and predicted phases of these elements, in the same method. Most of those were relaxed by a learned potential and then loosely by DFT, which in a few left the potential's cell as it was.", "In our tests the cohesive energies of 22 transition metals missed by 0.4 eV per atom on average, and a compound carries its elements' errors in proportion.", "The states at the Fermi level are averaged over about 0.1 eV.", "A label such as Sn1 counts that element's sites, in the structure's order.", "The formation energy is relative to fcc Pt, grey Sn and rhombohedral Sb.", "Our list of phases has no other structure of this formula, so none was compared.", "r²SCAN puts grey tin, the reference for Sn, about 0.1 eV per atom too far below white tin, the metal (against the real difference in Mehl et al., arXiv:2010.07168). So a metal's formation energy can be about 0.1 eV too high for each Sn atom, as our fit to measured intermetallics also finds, with a wide scatter. That changes its energy above the hull only where elemental Sn is a competing phase."], "values": {"formation_energy_eV_per_atom": -0.066, "energy_above_hull_meV_per_atom": 120, "cohesive_energy_eV_per_atom": 3.54, "band_gap_eV": 0.0, "states_at_fermi_level_per_eV_per_atom": 0.39, "unenhanced_sommerfeld_coefficient_mJ_per_K2_per_mol_of_atoms": 0.91, "density_g_per_cm3": 7.19, "volume_Å3_per_atom": 29.72, "magnetic_order": "none", "formation_energy_with_spin_orbit_eV_per_atom": -0.061, "band_gap_with_spin_orbit_eV": 0.0, "states_at_fermi_level_with_spin_orbit_per_eV_per_atom": 0.4, "dimensions_of_bonding": 3, "is_polar": false, "nearest_neighbours_Å": {"Pt–Sn": 2.65, "Sn–Sn": 2.91, "Sn–Sb": 3.0}, "neighbours": {"Pt": "6 Sn (2 at 2.65, 2 at 2.66 and 2 at 2.69 Å) [octahedron, angles 83 to 97°]", "Sn1": "5 Sn (2 at 2.91 to 2.99 and 3 at 3.49 to 3.67 Å) and 2 Sb at 3.00 Å", "Sn2": "2 Pt at 2.69 Å and 2 Sn at 2.91 and 2.99 Å", "Sn3": "1 Pt at 2.66 Å, 6 Sn (2 at 2.92 to 2.94 and 4 at 3.53 to 3.80 Å) and 1 Sb at 3.06 Å", "Sn4": "1 Pt at 2.65 Å, 2 Sn at 2.91 and 2.94 Å and 1 Sb at 3.02 Å", "Sb": "6 Sn (2 at 3.00, 2 at 3.02 and 2 at 3.06 Å) [octahedron, angles 75 to 105°]"}, "lowest_mixture_of_other_formulas": [{"formula": "Sn", "share_of_atoms": 0.542}, {"formula": "Pt2Sn3Sb3", "space_group": "R-3", "share_of_atoms": 0.333, "formation_energy_eV_per_atom": -0.392, "structure_is_from": "our own calculations"}, {"formula": "PtSn2", "space_group": "Fm-3m", "share_of_atoms": 0.125, "formation_energy_eV_per_atom": -0.438, "structure_is_from": "the Materials Project"}], "energy_above_that_mixture_meV_per_atom": 120}, "structure": {"cell": {"a": 13.952, "b": 9.72, "c": 9.802, "beta": 134.32}, "sites": [["Pt", "4e", 0.25, 0.25, 0], ["Sn", "4i", 0.1151, 0, 0.4805], ["Sn", "4i", 0.1843, 0, 0.8382], ["Sn", "8j", 0.0235, 0.3497, 0.6717], ["Sn", "8j", 0.1443, 0.1511, 0.123], ["Sb", "4f", 0.25, 0.25, 0.5]], "relaxed_in": "r²SCAN", "before_relaxation": {"source": "a calculated one from the Alexandria database", "space_group": "C2/m", "cell": {"a": 14.109, "b": 9.726, "c": 9.912, "beta": 134.26}, "sites": [["Pt", "4e", 0.25, 0.25, 0], ["Sn", "4i", 0.1113, 0, 0.4756], ["Sn", "4i", 0.1877, 0, 0.8396], ["Sn", "8j", 0.0229, 0.3471, 0.6713], ["Sn", "8j", 0.1444, 0.1522, 0.1241], ["Sb", "4f", 0.25, 0.25, 0.5]]}}, "notes_on_the_results": {"notes": ["No moments survive from a start with parallel spins."]}, "run_times": {"relaxation_and_ground_state": ["The learned potential PET-MAD, first guess at the structure, which DFT may not use (16 atoms): 15 s on 4 vCPUs (AMD EPYC).", "r²SCAN single point, 2 runs (16 atoms): 30 s (4×4×4 k-mesh, light settings) and 52 s (24 k-points, spin-polarised) on 4 vCPUs (Intel Xeon).", "r²SCAN single point, 2 runs (16 atoms): 18 s (4×4×4 k-mesh, spin-polarised, light settings) and 23 s (192 k-points) on 16 vCPUs (Intel Xeon).", "r²SCAN relaxation, 2 runs (16 atoms): 29 s (105 k-points, 5 steps) and 46 s (192 k-points, 6 steps) on 16 vCPUs (Intel Xeon).", "r²SCAN single point with band energies (16 atoms, 105 k-points, bands at 171 k-points): 53 s on 16 vCPUs (Intel Xeon).", "r²SCAN single point with density of states (16 atoms, 45 k-points, 360-point k-mesh for the density of states): 23 s on 16 vCPUs (Intel Xeon).", "r²SCAN+SOC single point with density of states (16 atoms, 45 k-points, 360-point k-mesh for the density of states): 76 s on 16 vCPUs (Intel Xeon).", "Together these used 78 vCPU-minutes."]}}